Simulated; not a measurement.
{"material": "amorphous SiO₂/largely crystalline HfO₂ with an oxide layer of 75% Ga and 25% Al", "family": "dipole layers between amorphous silica and largely crystalline hafnia", "design": {"dopant": "Al", "codopant": "Ga", "share": 75}, "added_cations_1e14_per_cm2": {"Al": 1.81, "Ga": 5.44}, "method": "Learned potentials made this structure. NEP89 quenched the two films, and PET-MAD relaxed them, and then, with every mass set to 25 u, melted the middle of the stack at 5000 K, held it at 3200 K for 4.5 ps, cooled it to 1400 K in 9 ps and then to 100 K, and relaxed it. r²SCAN at 500 eV (PAW, Γ point, dipole correction) then relaxed it for up to 12 steps, towards 0.12 eV/Å. Atoms tagged 0 stayed where the potentials put them, and those tagged 2 moved as one body. The undoped stacks' and crystalline oxides' values were calculated beforehand in the DFT code, with the same PAW files. A threshold shift is the vacuum step of a blank, which is the same stack with a layer of HfO₂, less this stack's.", "check_against_measurements": "This method missed its check: for six elements, differences between mean shifts were 0.32 V off, where 0.25 was allowed and predicting no change gives 0.44. That supports a large change's direction, and not its size. The other quantities are unchecked. Measured with Al alone, in other stacks: +40 mV for each 10¹⁴/cm² (Suarez-Segovia et al., IEEE Electron Device Letters), and +0.12 V for 0.56 nm of its oxide (Zheng et al., IEEE Transactions on Electron Devices, 2022). No measured shift was compared for Ga.", "limits": "There is no silicon channel, gate metal or fixed charge, and the layer was put at the interface by hand. The potentials have no explicit long-range electrostatics. PET-MAD's energies favour large dipoles more than r²SCAN's do, so it probably exaggerates differences between layers. The slab's free faces can set its gap. The melt's height is fixed by an assumed volume for each oxide, which the added thickness mostly repeats.", "note": "This is one small glass. Its step scatters from glass to glass by 0.6 to 1.2 V, depending on the layer, so only the mean of many is a prediction. A state's shares are as the DFT code divides it among the atoms, and another division would give other shares.", "zero_of_the_shifts": "The blank only adds HfO₂ to HfO₂, which should shift nothing, yet its vacuum step lies 0.26 ± 0.05 V from that of the stack with no layer, for an unknown cause. So the zero of these shifts is unsure by about that much, and those from the blank were mostly more negative than the measured ones.", "threshold_shift_of_all_cells_V": {"mean": 0.098, "standard_error": 0.073, "cells": 128, "mean_from_the_stack_with_no_layer": 0.363}, "r2SCAN": {"vacuum_step_hafnia_less_silica_eV": -1.164, "slab_gap_eV": 3.994, "highest_filled_state_shares": {"O": 0.95, "Si": 0.0, "Hf": 0.04, "Ga": 0.01, "Al": 0.0}, "lowest_empty_state_shares": {"O": 0.58, "Si": 0.04, "Hf": 0.18, "Ga": 0.18, "Al": 0.02}, "threshold_shift_V": -0.356, "largest_force_left_eV_per_angstrom": 0.102, "dopants": {"Al": {"effective_coordination_number": 4.02, "oxygen_bond_angstrom": 1.807, "share_of_its_oxygens_on_Si": 0.33, "share_of_its_oxygens_on_Hf": 0.67}, "Ga": {"effective_coordination_number": 4.44, "oxygen_bond_angstrom": 1.883, "share_of_its_oxygens_on_Si": 0.29, "share_of_its_oxygens_on_Hf": 0.71}}, "Si_O_Si_bridges": 40, "oxygens_on_one_Si": 16, "O_O_bonds": 0}, "structure_from_the_learned_potentials": {"cell_angstrom": [10.5, 10.5, 29.0], "elements": "O Si O Si O O O Si O O Si Si O O Si Si O Si O Si O O O O O O Si O O Si Si O Si O O O O O O O O O Si O Si Si Si Si O O O O O O O O Si Si O O O O Si Si O O Si O O O O Si O O Hf O Hf O O O O O O O Hf Hf O Hf O O O O O O O O O O O Hf O Hf O O O Hf Hf O Hf O Hf O O O O Hf O O O O O Hf Hf Hf O Hf O Hf O O O O O Hf Hf O Hf Hf Hf O Hf O Hf O Ga O O O O O Ga O Ga O Al O O O O Ga Al Ga Ga O", "tags": "10011010111001110001011000111001110010000001100101111000100010110011111012112111111111122212211122222221211122212221212122211111222121122221112211111111111111111111", "positions_angstrom": [[6.084, 4.517, 10.656], [8.084, 5.656, 6.769], [2.458, 1.23, 7.965], [10.1, 10.174, 12.84], [4.195, 6.345, 10.147], [4.621, 7.228, 5.674], [2.22, 2.929, 10.091], [8.967, 0.831, 7.353], [3.929, 7.1, 12.582], [6.01, 8.222, 10.708], [1.886, 3.571, 11.545], [7.81, 8.662, 6.97], [7.625, 8.585, 8.604], [8.811, 6.766, 15.069], [3.108, 6.406, 11.426], [6.654, 9.303, 9.775], [8.011, 5.58, 8.397], [2.859, 3.557, 5.936], [8.404, 7.239, 6.442], [7.07, 1.914, 16.015], [5.014, 1.647, 7.412], [7.388, 8.919, 14.245], [0.33, 4.086, 11.715], [6.356, 9.006, 6.338], [0.539, 3.223, 8.134], [4.599, 8.04, 8.137], [5.983, 3.029, 11.144], [8.16, 6.322, 10.854], [8.31, 6.905, 17.861], [5.016, 5.669, 6.088], [3.93, 6.607, 8.564], [7.401, 10.378, 10.788], [1.237, 7.397, 9.383], [2.818, 4.878, 11.741], [9.648, 1.973, 6.404], [4.716, 5.544, 7.666], [10.476, 10.294, 11.27], [10.43, 6.488, 9.121], [6.643, 5.344, 6.004], [5.637, 10.237, 8.927], [2.336, 6.854, 8.321], [2.965, 3.714, 7.547], [6.07, 1.26, 8.559], [4.95, 2.894, 12.371], [6.167, 9.914, 14.523], [10.417, 3.417, 6.615], [4.815, 8.59, 6.608], [8.832, 8.388, 14.79], [9.85, 0.458, 8.648], [9.263, 8.393, 10.096], [7.366, 2.351, 11.744], [8.688, 0.504, 13.008], [1.806, 7.177, 10.892], [3.967, 4.629, 5.341], [7.546, 1.38, 7.911], [0.984, 8.976, 9.213], [7.41, 0.799, 12.11], [3.644, 0.997, 6.823], [3.87, 9.921, 6.393], [9.304, 4.615, 6.384], [3.639, 6.753, 15.461], [1.226, 3.705, 5.632], [8.872, 6.773, 9.502], [10.261, 4.511, 13.189], [8.76, 9.914, 6.565], [3.258, 1.998, 5.576], [10.166, 9.721, 9.765], [3.696, 1.779, 14.851], [5.694, 2.144, 9.832], [8.207, 4.577, 16.393], [9.847, 8.712, 13.546], [2.073, 2.758, 8.5], [0.718, 7.104, 16.715], [3.202, 9.064, 21.837], [8.647, 3.694, 18.162], [6.128, 8.288, 17.803], [1.45, 7.95, 22.123], [9.052, 9.1, 16.218], [8.086, 0.19, 19.039], [2.252, 9.664, 16.447], [10.154, 2.238, 18.046], [8.137, 8.061, 19.999], [5.238, 0.197, 19.13], [6.283, 6.214, 13.235], [3.374, 1.283, 19.527], [3.296, 6.284, 19.52], [3.114, 1.962, 17.661], [10.201, 0.037, 23.226], [8.45, 4.134, 23.652], [4.948, 4.134, 23.659], [1.726, 7.531, 19.767], [8.452, 1.329, 23.6], [1.453, 9.388, 23.649], [3.51, 7.633, 17.875], [2.455, 4.642, 18.862], [1.447, 2.07, 19.818], [10.2, 9.064, 21.836], [8.449, 9.386, 23.651], [4.95, 6.577, 23.602], [3.202, 5.284, 23.228], [10.198, 1.287, 21.641], [3.202, 0.034, 23.228], [1.447, 6.578, 23.594], [10.385, 9.651, 18.651], [1.446, 1.33, 23.598], [10.02, 0.98, 19.548], [7.358, 5.192, 14.712], [2.168, 4.258, 15.899], [6.701, 0.035, 23.228], [3.203, 3.814, 21.837], [8.449, 2.699, 22.126], [6.366, 2.977, 14.928], [6.696, 3.815, 21.838], [3.202, 1.288, 21.646], [4.951, 9.385, 23.655], [1.466, 3.338, 17.769], [6.695, 6.538, 21.646], [0.554, 0.478, 13.837], [6.698, 9.066, 21.836], [2.882, 9.9, 19.081], [10.2, 6.537, 21.641], [8.449, 7.95, 22.125], [6.699, 5.283, 23.23], [8.368, 8.91, 18.136], [5.155, 5.799, 18.401], [6.266, 6.339, 11.283], [6.958, 2.392, 17.592], [1.582, 8.658, 18.018], [1.453, 4.136, 23.651], [3.202, 6.538, 21.644], [4.954, 1.328, 23.604], [8.5, 2.434, 19.989], [8.452, 6.576, 23.595], [1.815, 6.122, 15.373], [6.84, 6.557, 19.418], [10.202, 3.812, 21.836], [4.95, 7.947, 22.127], [1.452, 2.699, 22.124], [10.201, 5.284, 23.225], [7.742, 4.833, 19.427], [6.623, 1.542, 19.526], [6.262, 0.485, 15.772], [4.95, 2.697, 22.128], [6.699, 1.289, 21.644], [2.792, 0.815, 16.187], [4.928, 2.569, 20.02], [6.037, 6.423, 15.659], [0.728, 5.721, 13.78], [8.608, 1.675, 15.734], [0.107, 3.298, 14.241], [10.182, 1.62, 14.942], [2.263, 2.602, 12.751], [4.649, 9.001, 18.798], [8.681, 4.726, 13.287], [4.98, 6.901, 16.985], [10.379, 4.712, 17.68], [4.86, 9.035, 14.548], [1.235, 1.886, 15.968], [6.117, 0.562, 13.24], [4.915, 7.216, 14.166], [5.125, 2.115, 13.877], [9.517, 6.138, 16.782], [2.06, 2.891, 14.517], [4.944, 7.696, 20.097]]}, "structure_after_r2SCAN": {"cell_angstrom": [10.5, 10.5, 29.0], "elements": "O Si O Si O O O Si O O Si Si O O Si Si O Si O Si O O O O O O Si O O Si Si O Si O O O O O O O O O Si O Si Si Si Si O O O O O O O O Si Si O O O O Si Si O O Si O O O O Si O O Hf O Hf O O O O O O O Hf Hf O Hf O O O O O O O O O O O Hf O Hf O O O Hf Hf O Hf O Hf O O O O Hf O O O O O Hf Hf Hf O Hf O Hf O O O O O Hf Hf O Hf Hf Hf O Hf O Hf O Ga O O O O O Ga O Ga O Al O O O O Ga Al Ga Ga O", "tags": "10011010111001110001011000111001110010000001100101111000100010110011111012112111111111122212211122222221211122212221212122211111222121122221112211111111111111111111", "positions_angstrom": [[6.162, 4.454, 10.692], [8.084, 5.656, 6.769], [2.458, 1.23, 7.965], [10.165, 10.037, 12.812], [4.211, 6.283, 10.126], [4.621, 7.228, 5.674], [2.29, 2.899, 10.074], [8.967, 0.831, 7.353], [4.056, 6.996, 12.549], [6.007, 8.176, 10.68], [1.969, 3.495, 11.541], [7.81, 8.662, 6.97], [7.625, 8.585, 8.604], [8.926, 6.571, 15.02], [3.146, 6.361, 11.416], [6.64, 9.281, 9.767], [8.011, 5.58, 8.397], [2.859, 3.557, 5.936], [8.404, 7.239, 6.442], [7.182, 1.708, 16.001], [5.014, 1.647, 7.412], [7.494, 8.747, 14.239], [0.401, 3.928, 11.705], [6.356, 9.006, 6.338], [0.539, 3.223, 8.134], [4.599, 8.04, 8.137], [6.068, 2.964, 11.175], [8.161, 6.308, 10.856], [8.486, 6.635, 17.823], [5.016, 5.669, 6.088], [3.93, 6.607, 8.564], [7.432, 10.316, 10.78], [1.243, 7.395, 9.393], [2.842, 4.839, 11.746], [9.648, 1.973, 6.404], [4.716, 5.544, 7.666], [10.512, 10.263, 11.25], [10.43, 6.488, 9.121], [6.643, 5.344, 6.004], [5.637, 10.237, 8.927], [2.336, 6.854, 8.321], [2.965, 3.714, 7.547], [6.07, 1.26, 8.559], [5.068, 2.827, 12.427], [6.273, 9.739, 14.507], [10.417, 3.417, 6.615], [4.815, 8.59, 6.608], [8.948, 8.192, 14.748], [9.85, 0.458, 8.648], [9.264, 8.383, 10.093], [7.446, 2.257, 11.756], [8.756, 0.372, 13.014], [1.849, 7.16, 10.894], [3.967, 4.629, 5.341], [7.546, 1.38, 7.911], [0.984, 8.976, 9.213], [7.485, 0.702, 12.115], [3.644, 0.997, 6.823], [3.87, 9.921, 6.393], [9.304, 4.615, 6.384], [3.776, 6.501, 15.413], [1.226, 3.705, 5.632], [8.875, 6.764, 9.509], [10.35, 4.32, 13.187], [8.76, 9.914, 6.565], [3.258, 1.998, 5.576], [10.163, 9.712, 9.752], [3.795, 1.543, 14.802], [5.72, 2.105, 9.861], [8.351, 4.339, 16.331], [9.916, 8.553, 13.472], [2.073, 2.758, 8.5], [0.868, 6.836, 16.69], [3.363, 8.723, 21.802], [8.807, 3.416, 18.101], [6.287, 8.0, 17.786], [1.611, 7.609, 22.088], [9.214, 8.884, 16.179], [8.236, -0.095, 18.997], [2.376, 9.42, 16.431], [10.321, 1.958, 18.014], [8.305, 7.76, 19.967], [5.394, -0.085, 19.085], [6.396, 6.078, 13.22], [3.521, 0.985, 19.493], [3.449, 5.993, 19.495], [3.246, 1.676, 17.631], [10.362, -0.304, 23.19], [8.61, 3.794, 23.617], [5.109, 3.793, 23.624], [1.885, 7.236, 19.735], [8.613, 0.988, 23.566], [1.613, 9.048, 23.614], [3.657, 7.34, 17.836], [2.596, 4.374, 18.811], [1.603, 1.791, 19.805], [10.36, 8.724, 21.801], [8.61, 9.046, 23.616], [5.11, 6.236, 23.567], [3.362, 4.943, 23.193], [10.358, 0.946, 21.606], [3.363, -0.307, 23.193], [1.608, 6.238, 23.559], [10.552, 9.373, 18.634], [1.607, 0.989, 23.563], [10.17, 0.704, 19.515], [7.462, 4.982, 14.678], [2.333, 4.015, 15.866], [6.861, -0.306, 23.193], [3.364, 3.474, 21.802], [8.609, 2.358, 22.091], [6.47, 2.769, 14.931], [6.857, 3.475, 21.803], [3.363, 0.947, 21.611], [5.112, 9.044, 23.62], [1.614, 3.063, 17.734], [6.856, 6.197, 21.611], [0.655, 0.294, 13.807], [6.858, 8.725, 21.801], [3.048, 9.602, 19.053], [10.361, 6.196, 21.606], [8.61, 7.609, 22.09], [6.86, 4.943, 23.195], [8.557, 8.63, 18.112], [5.311, 5.502, 18.374], [6.264, 6.291, 11.279], [7.082, 2.16, 17.578], [1.738, 8.381, 17.994], [1.614, 3.796, 23.616], [3.362, 6.197, 21.609], [5.114, 0.987, 23.569], [8.66, 2.144, 19.946], [8.612, 6.235, 23.56], [1.958, 5.867, 15.348], [7.007, 6.265, 19.382], [10.362, 3.472, 21.801], [5.111, 7.607, 22.092], [1.613, 2.358, 22.089], [10.362, 4.944, 23.19], [7.897, 4.539, 19.368], [6.78, 1.257, 19.491], [6.376, 0.285, 15.768], [5.11, 2.356, 22.093], [6.86, 0.949, 21.609], [2.913, 0.564, 16.137], [5.077, 2.258, 19.991], [6.18, 6.209, 15.647], [0.822, 5.518, 13.789], [8.726, 1.485, 15.739], [0.209, 3.092, 14.219], [10.29, 1.421, 14.93], [2.4, 2.503, 12.711], [4.811, 8.714, 18.767], [8.775, 4.539, 13.254], [5.138, 6.624, 16.982], [10.53, 4.434, 17.589], [4.966, 8.86, 14.541], [1.366, 1.655, 15.926], [6.203, 0.411, 13.238], [5.042, 7.044, 14.165], [5.222, 1.946, 13.872], [9.658, 5.872, 16.705], [2.167, 2.673, 14.481], [5.103, 7.401, 20.062]]}, "run_times": ["melt and quench of 2 cells with the learned potential PET-MAD, 64 runs (164 atoms): 2,758 to 4,999 s each on 4 vCPUs (AMD EPYC, Intel Xeon).", "r²SCAN relaxation, 128 runs (164 atoms): 114 to 558 s each on 16 vCPUs (AMD EPYC, Intel Xeon).", "HSE06 single point, 4 runs (164 atoms): 427 to 525 s each on 16 vCPUs (AMD EPYC)."]}